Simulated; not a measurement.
{"property": "capture of carriers at a defect's level", "host": "wurtzite AlN", "formula": "AlN", "space_group": "P6_3mc", "defect": "Ca on a site of Al next to Si on a site of Al", "symbol": "Ca_Al–Si_Al", "level": "(+1/0)", "series": ["Capture at the levels of Ca_Al–Si_Al in wurtzite AlN", "Capture at the (+1/0) level of Ca_Al in wurtzite AlN, alone and with a neighbouring defect", "Capture at the (+1/0) level of Si_Al in wurtzite AlN, alone and with a neighbouring defect"], "method": "Every value is calculated by DFT, and not measured, in our plane-wave PAW DFT code. Each is under its method's name: the screened hybrid HSE06; DD-r²SCAN, which is r²SCAN with a share of 1/ε∞ = 0.236 of unscreened exact exchange; the middle-range hybrid HISS; or plain r²SCAN, whose gap is too narrow. The cell has 160 sites, on r²SCAN's lattice, with one mean-value k-point and smooth cutoffs centred on 480 eV (HSE06 and HISS) and 510 eV (DD-r²SCAN and r²SCAN). Each charge's start came from a search of many sites, shapes and spins in r²SCAN and HSE06, on an earlier build. HSE06 relaxed those starts. To find two states that a downhill path joins, one charge's structure is then given the other charge and relaxed. Each method relaxed both states at those spins, and followed each along the line through the minima, with closed shells kept unpolarised. Lower electronic states were searched for at both minima's structures, and not at the other points. The points take a looser SCF tolerance than the default, which moved a test's energy by under 0.2 meV. Where the carrier leaves its orbital on the defect, the difference of the two curves is extended as a straight line. Levels have Kumagai and Oba's correction (Phys. Rev. B 89, 195205), and count from that method's own band edges. The ions beyond the cell are added, as a second vibration that a point charge displaces, to the relaxation energies, Huang–Rhys factors, light, barriers and cross-sections. Cross-sections follow Alkauskas, Yan and Van de Walle (Phys. Rev. B 90, 075202), on each method's anharmonic curves. All take HSE06's electron–phonon coupling with the bands within 26 meV of the edge, uncorrected for the cell's charge, and a point charge's Sommerfeld factor at HSE06's harmonic mean mass. That analysis is by our own code. There is no spin–orbit coupling, dispersion term, vibrational entropy or narrowing of the gap by vibrations.", "lab_check": {"result": "This kind missed most of the marks that were set before it was compared with measurements. Only its levels passed. The figures are HSE06's, mostly for Si, Ge and GaN, and no gate oxide or silicon nitride was checked.", "levels": "Passed in HSE06 and DD-r²SCAN, and missed in the other two. 55 of 57 were found, and missed by 0.13 eV on average (10% of the gap), and by up to 0.67. DD-r²SCAN's missed by 0.13, HISS's by 0.18 and r²SCAN's by 0.28. Differences within a host missed by 0.14 eV, which is 90% of their mean size, though those over 0.2 eV had the right sign in 93% of pairs. The only three in oxides (Ga₂O₃ and ZnO) were all about 0.4 eV too shallow (34 to 71% of their depth). HSE06's gaps of GaN and AlN are 8% too narrow, and the other hybrids' 5 to 16% too wide. Oxides' gaps may be further off.", "relaxation_energies": "Missed. 20 were too large by 0.17 eV on average (53% of the measured mean), as an offset and not a factor, and the other hybrids' were larger still. In GaN about 0.07 eV of that comes from how the measured ones are defined. Changes within a host were good to 28%, and those over 0.1 eV had the right sign in 96% of pairs. Ten phonon energies were 37% too low, largely as they leave out the ions beyond the cell.", "light": "Missed. All 16 energies were too low, by 0.45 eV on average (17%; DD-r²SCAN's missed by 12% and HISS's by 11%) and by up to 1.3 in ZnO, though changes over 0.2 eV within a host all had the right sign. Ten widths in GaN were within 11% on average, but their order was unreliable.", "cross_sections": "Missed badly. 30 of 44 got a value. The 16 that release under three times their relaxation energy were off by a median factor of 10, and by up to 10⁵. The other 14 were off by a median factor of about 6,000, and by up to 10¹⁰ or more, nearly all too low, as were all 7 at attractive centres.", "barriers": "Missed. The cross-sections' own had a value for only 11, which missed by 0.02 eV on average, or as much as their size. Of the 16 classical barriers on the curves, 8 were under 0.1 eV, and the rest were 0.12 to 2.3 eV. So a high barrier or a small cross-section here doesn't show that the real capture is slow."}, "known_error": "A random sample, of 69 levels of 25 defects, was repeated in HSE06 in a cell about twice as large, at one k-point. In gaps over 2 eV the levels moved by 0.3% of the gap on average, the relaxation energies by 1.5% of their mean and the barriers by 5% of theirs. In narrower gaps those were 1.3%, 7% and 27%, the last mostly in a few cases. Cross-sections typically moved under twofold, but at worst by over 10⁵ (in Ge). By the later, fuller set of those repeats, about one in nine distances between the minima, and one in seven Huang–Rhys factors, moved by 10% or more. Searching 26 crossings in all coordinates changed their barriers by about 20% of their mean, and lowered 5 by over 0.1 eV. In a small cell, VASP's HSE06 repeated 172 sums of the two relaxation energies to 0.3% of their mean in the wider gaps, and to 0.5% in the narrower. In one more it ended in another electronic state, and was 55% higher. A barrier that rests on an extended curve is rough. Searching 61 defects again, with three times the random moves, found a lower state at 7 of their 183 stable charges (4%).", "definitions": "Q is the mass-weighted distance along the straight line from the higher charge's minimum (x = 0) to the lower's (x = 1). A charge's relaxation energy is its energy at the other's structure above its own minimum. Its phonon energy is from the cell's curvature along Q about that minimum, and its Huang–Rhys factor counts the phonons in its relaxation. A barrier on the curves is the least classical energy at which the two states meet, with the carrier at its band's edge. Tunnelling or a crossing off the line can make a real activation energy far lower, and a repulsive centre's field adds to it. Marcus's is (released − λ)²/4λ, for the mean relaxation energy λ, where the two are within twofold. A capture is inverted if it releases more than the final charge's relaxation energy. Light's energies are vertical ones, between the level and that band's edge. They're given where they lie in the gap and both charges keep the carrier on the defect, and don't show that it glows. A width is at half height, for a Gaussian. It takes one vibration along the line for all those in the cell, and so is narrower than they would give wherever soft and stiff ones both take part. A cross-section is for direct capture by many phonons alone, into one final structure, and is the coefficient over √(3kT/m), with the density-of-states mass. It leaves out capture through excited or hydrogen-like states, other vibrations, Auger capture and light, so a real one can be far larger. The carrier is taken to be in its band, though many oxides trap holes by themselves. A host's atom between the sites, with an empty site beside it, has sometimes just swung aside by about 1 Å, with its bonds whole. A small v is a vacancy.", "notes_with_values_in_HSE06_unless_they_name_another_method": ["Some of these results are doubtful; see the notes after them."], "band_gap_eV": {"HSE06": 5.59, "DD-r²SCAN": 6.65, "HISS": 6.62, "r²SCAN": 4.91}, "level_above_valence_band_eV": {"HSE06": 0.68, "DD-r²SCAN": 1.22, "HISS": 1.12, "r²SCAN": 0.25}, "distance_between_the_minima_u½Å": {"HSE06": 1.46, "DD-r²SCAN": 1.47, "HISS": 1.46, "r²SCAN": 1.34}, "longest_move_of_an_atom_Å": {"HSE06": 0.14, "DD-r²SCAN": 0.14, "HISS": 0.14, "r²SCAN": 0.13}, "part_of_each_relaxation_energy_from_ions_beyond_the_cell_eV": 0.2, "states": [{"charge": 1, "net_spin_μB": 1, "structure_in_HSE06": "One Ca lies on a 4-fold site of Al, with 5 N at 2.17 to 2.88 Å. One Si lies on a 4-fold site of Al, with 4 N at 1.72 to 1.79 Å. Those two atoms are 3.24 Å apart.", "relaxation_energy_eV": {"HSE06": 0.69, "DD-r²SCAN": 0.83, "HISS": 0.9, "r²SCAN": 0.45}, "phonon_energy_meV": {"HSE06": 47, "DD-r²SCAN": 50, "HISS": 52, "r²SCAN": 41}, "Huang_Rhys_factor": {"HSE06": 12.0, "DD-r²SCAN": 14.0, "HISS": 15.0, "r²SCAN": 7.9}}, {"charge": 0, "net_spin_μB": 0, "structure_in_HSE06": "One Ca lies on a 4-fold site of Al, with 5 N at 2.18 to 2.95 Å. One Si lies on a 4-fold site of Al, with 4 N at 1.71 to 1.79 Å. Those two atoms are 3.18 Å apart.", "relaxation_energy_eV": {"HSE06": 0.83, "DD-r²SCAN": 0.9, "HISS": 0.94, "r²SCAN": 0.69}, "phonon_energy_meV": {"HSE06": 51, "DD-r²SCAN": 53, "HISS": 55, "r²SCAN": 49}, "Huang_Rhys_factor": {"HSE06": 14.0, "DD-r²SCAN": 15.0, "HISS": 15.0, "r²SCAN": 12.0}}], "electron_capture": {"reaction": "Ca_Al–Si_Al(+1) + e⁻ → Ca_Al–Si_Al(0)", "centre": "attractive", "energy_released_eV": {"HSE06": 4.91, "DD-r²SCAN": 5.43, "HISS": 5.49, "r²SCAN": 4.66}, "barrier_on_the_curves_eV": {"HSE06": "over 2.5", "DD-r²SCAN": "over 2.5", "HISS": "over 2.5", "r²SCAN": "over 2.5"}, "Marcus's_barrier_eV": {"HSE06": "over 2.5", "DD-r²SCAN": "over 2.5", "HISS": "over 2.5", "r²SCAN": "over 2.5"}, "emitted_light_eV": {"HSE06": 4.08, "DD-r²SCAN": 4.53, "HISS": 4.55, "r²SCAN": 3.97}, "its_width_at_0_K_eV": {"HSE06": 0.55, "DD-r²SCAN": 0.57, "HISS": 0.59, "r²SCAN": 0.52}, "absorbed_light_that_frees_the_carrier_eV": {"DD-r²SCAN": 6.26, "HISS": 6.39}, "doubts_on_the_cross_section": "In HSE06 the capture releases over three times its relaxation energy, where one vibration gives far too little, and other routes usually take over. An attractive centre often captures much faster through its hydrogen-like states.", "direct_multiphonon_cross_section_at_300_K_cm²": {"HSE06": "under 1e-24", "DD-r²SCAN": "under 1e-24", "HISS": "under 1e-24", "r²SCAN": "under 1e-24"}, "in_HSE06": {"coupling_eV_per_u½Å": 0.0006, "coupling_taken_at": "Ca_Al–Si_Al(+1)", "Sommerfeld_factor_at_300_K": 11.0}}, "hole_capture": {"reaction": "Ca_Al–Si_Al(0) + h⁺ → Ca_Al–Si_Al(+1)", "centre": "neutral", "energy_released_eV": {"HSE06": 0.68, "DD-r²SCAN": 1.22, "HISS": 1.12, "r²SCAN": 0.25}, "barrier_rests_on_an_extended_curve_in": "HSE06, DD-r²SCAN and HISS", "barrier_on_the_curves_eV": {"HSE06": 0.0, "DD-r²SCAN": 0.06, "HISS": 0.02, "r²SCAN": 0.03}, "Marcus's_barrier_eV": {"HSE06": 0.0, "DD-r²SCAN": 0.04, "HISS": 0.01, "r²SCAN": 0.05}, "emitted_light_eV": {"DD-r²SCAN": 0.39, "HISS": 0.22}, "absorbed_light_that_frees_the_carrier_eV": {"HSE06": 1.51, "DD-r²SCAN": 2.12, "HISS": 2.07, "r²SCAN": 0.94}, "direct_multiphonon_cross_section_at_300_K_cm²": {"HSE06": 2.8e-16, "DD-r²SCAN": 1e-16, "HISS": 2e-16, "r²SCAN": 1.6e-16}, "its_range_among_the_hybrids_in_decades": 0.4, "in_HSE06": {"coupling_eV_per_u½Å": 0.0067, "coupling_taken_at": "Ca_Al–Si_Al(+1)", "Sommerfeld_factor_at_300_K": 1.0, "coefficient_at_300_K_cm³_per_s": 2.6e-09, "cross_section_cm²": {"150 K": 4.3e-16, "450 K": 2.1e-16}, "its_activation_energy_near_300_K_eV": -0.02}}, "agreement_between_methods": {"the_level_lies": {"in the gap's lower half": "HSE06, DD-r²SCAN, HISS and r²SCAN"}, "the_lower_barrier_on_the_curves_is": {"the hole's": "HSE06, DD-r²SCAN, HISS and r²SCAN"}, "the_electron's_capture_is": {"inverted": "HSE06, DD-r²SCAN, HISS and r²SCAN"}, "the_hole's_capture_is": {"not inverted": "HSE06 and r²SCAN", "inverted": "DD-r²SCAN and HISS"}, "range_of_λ_among_the_hybrids_as_percent_of_its_mean": 19}, "atoms_in_HSE06": {"orbital_that_takes_the_carrier": "By Löwdin's projections at x = 0.5 and one k-point, which can make like atoms differ, it has 64% on N6 (mostly p), 6% on N10 (mostly p) and 5% on N11 (mostly p), and 4% on the half of the atoms that is furthest from the defect.", "bonds_and_near_distances_that_change_most_Å_from_+1_to_0": ["Al1–N6 1.936 → 1.835", "Al3–N6 1.904 → 1.823", "N6–Al2 1.901 → 1.821", "N8–Ca1 2.877 → 2.946", "Al1–N8 1.891 → 1.929", "N9–Al2 1.876 → 1.914"], "columns": "atom | place at x = 0, in Å from the defect's middle | move to x = 1, in Å | moments at x = 0 and 1, in μB | Bader charges likewise", "nearest_atoms": ["Ca1 | -0.83 -1.40 -0.05 | 0.08 0.04 0.05 | 0.07 0.00 | 1.45 1.44", "Si1 | 0.83 1.40 0.05 | -0.01 0.01 -0.01 | 0.00 0.00 | 3.13 3.13", "N1 | -0.64 0.76 -0.58 | 0.00 0.04 -0.02 | 0.01 0.00 | -2.38 -2.39", "N2 | 0.87 3.08 -0.49 | 0.00 0.01 -0.01 | 0.00 0.00 | -2.46 -2.46", "N3 | 0.82 1.34 1.84 | 0.00 0.00 0.00 | 0.00 0.00 | -2.46 -2.46", "N4 | 2.27 0.50 -0.50 | -0.01 0.00 0.00 | 0.00 0.00 | -2.46 -2.46", "N5 | 1.02 -2.38 -0.61 | 0.03 -0.02 -0.02 | 0.01 0.00 | -2.38 -2.39", "N6 | -2.66 -2.48 -0.68 | 0.11 0.06 0.05 | 0.65 0.00 | -1.79 -2.39", "N7 | -0.74 -1.36 2.18 | 0.01 0.00 0.06 | 0.00 0.00 | -2.39 -2.40", "N8 | -0.74 -1.35 -2.93 | 0.01 0.00 -0.02 | 0.01 0.00 | -2.47 -2.48", "Al1 | -2.35 -2.29 -2.58 | 0.00 0.00 0.13 | 0.02 0.00 | 2.48 2.48", "Al2 | -3.96 -1.33 0.09 | 0.07 -0.06 -0.04 | 0.02 0.00 | 2.48 2.48", "Al3 | -2.32 -4.18 0.09 | -0.02 0.09 -0.04 | 0.02 0.00 | 2.48 2.48", "N9 | -3.80 0.43 -0.53 | -0.01 0.00 0.00 | 0.00 0.00 | -2.48 -2.48", "N10 | -5.43 -2.26 -0.55 | -0.02 0.01 0.01 | 0.05 0.00 | -2.44 -2.48", "N11 | -3.88 -4.98 -0.54 | 0.00 -0.02 0.01 | 0.05 0.00 | -2.45 -2.48"]}, "curves_in_HSE06": {"columns": "x | Q in u½Å | the cell's energy in eV above its own minimum, of Ca_Al–Si_Al(+1) | of Ca_Al–Si_Al(0). Brackets mark a point that the curve leaves out, as one charge's electrons are changing their state there or before it, and a dash one that wasn't obtained.", "points": ["-2.22 | -3.23 | 2.584 | 5.743", "-1.60 | -2.34 | 1.389 | 3.914", "-1.04 | -1.51 | 0.594 | 2.482", "-0.50 | -0.73 | 0.141 | 1.389", "0.00 | 0.00 | 0.000 | 0.632", "0.25 | 0.36 | 0.035 | 0.360", "0.50 | 0.73 | 0.138 | 0.162", "0.75 | 1.09 | 0.301 | 0.041", "1.00 | 1.46 | (0.494) | 0.000", "1.46 | 2.14 | (0.763) | 0.145", "1.94 | 2.83 | – | 0.606", "2.42 | 3.53 | – | 1.405", "2.92 | 4.26 | – | 2.605"]}, "host_crystal": {"primitive_cell_Å": ["3.1071 0.0000 0.0000", "-1.5536 2.6908 0.0000", "0.0000 0.0000 4.9789"], "supercell_matrix": [[-4, 0, 0], [1, -2, 2], [2, 5, 0]], "nearest_image_Å": 12.4, "means_over_directions_in_r²SCAN": {"optical_permittivity": 4.24, "static_permittivity": 8.23, "mean_longitudinal_optical_phonon_meV": 113}, "masses_of_one_band_and_valley_in_HSE06": {"electron": {"density_of_states": 0.3, "harmonic_mean": 0.3}, "hole": {"density_of_states": 1.6, "harmonic_mean": 0.64}}}, "notes_on_the_results": {"notes_with_values_in_HSE06_unless_they_name_another_method": ["In HSE06 the carrier changes its orbital on the defect between the minima. The curves keep to one orbital, so barriers beyond that change are less sure."]}, "run_times": ["HSE06 relaxation and search for lower electronic states in our DFT code, 3 runs (160 atoms): 15 to 20 s each on one H100.", "HSE06 in our DFT code: both charges' relaxations, the points of both curves, and the searches for lower electronic states (160 atoms): 115 s on one H100.", "HSE06 relaxation of the perfect supercell, and band edges in the primitive cell, in our DFT code (160 atoms): 16 s on one H200.", "HSE06 electron–phonon couplings with the band edges in our DFT code (160 atoms): 99 s on one H100.", "DD-r²SCAN in our DFT code: both charges' relaxations, the points of both curves, and the searches for lower electronic states (160 atoms): 132 s on one H100.", "DD-r²SCAN relaxation of the perfect supercell, and band edges in the primitive cell, in our DFT code (160 atoms): 17 s on one H200.", "HISS in our DFT code: both charges' relaxations, the points of both curves, and the searches for lower electronic states (160 atoms): 168 s on one H100.", "HISS relaxation of the perfect supercell, and band edges in the primitive cell, in our DFT code (160 atoms): 34 s on one H200.", "r²SCAN in our DFT code: both charges' relaxations, the points of both curves, and the searches for lower electronic states (160 atoms): 404 s on 32 vCPUs (Intel Xeon 6975P-C).", "r²SCAN relaxation of the perfect supercell, and band edges in the primitive cell, in our DFT code (160 atoms): 12 s on one H200."]}